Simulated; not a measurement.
{"material": "amorphous SiO₂/largely crystalline HfO₂ with an oxide layer of 75% Ac and 25% Lu", "family": "dipole layers between amorphous silica and largely crystalline hafnia", "design": {"dopant": "Ac", "codopant": "Lu", "share": 25}, "added_cations_1e14_per_cm2": {"Ac": 5.44, "Lu": 1.81}, "method": "Learned potentials made this structure. NEP89 quenched the two films, and PET-MAD relaxed them, and then, with every mass set to 25 u, melted the middle of the stack at 5000 K, held it at 3200 K for 4.5 ps, cooled it to 1400 K in 9 ps and then to 100 K, and relaxed it. r²SCAN at 500 eV (PAW, Γ point, dipole correction) then relaxed it for up to 12 steps, towards 0.12 eV/Å. Atoms tagged 0 stayed where the potentials put them, and those tagged 2 moved as one body. The undoped stacks' and crystalline oxides' values were calculated beforehand in the DFT code, with the same PAW files. A threshold shift is the vacuum step of a blank, which is the same stack with a layer of HfO₂, less this stack's.", "check_against_measurements": "This method missed its check: for six elements, differences between mean shifts were 0.32 V off, where 0.25 was allowed and predicting no change gives 0.44. That supports a large change's direction, and not its size. The other quantities are unchecked. No measured shift was compared for Ac. No measured shift was compared for Lu.", "limits": "There is no silicon channel, gate metal or fixed charge, and the layer was put at the interface by hand. The potentials have no explicit long-range electrostatics. PET-MAD's energies favour large dipoles more than r²SCAN's do, so it probably exaggerates differences between layers. The slab's free faces can set its gap. The melt's height is fixed by an assumed volume for each oxide, which the added thickness mostly repeats.", "note": "This is one small glass. Its step scatters from glass to glass by 0.6 to 1.2 V, depending on the layer, so only the mean of many is a prediction. A state's shares are as the DFT code divides it among the atoms, and another division would give other shares.", "zero_of_the_shifts": "The blank only adds HfO₂ to HfO₂, which should shift nothing, yet its vacuum step lies 0.26 ± 0.05 V from that of the stack with no layer, for an unknown cause. So the zero of these shifts is unsure by about that much, and those from the blank were mostly more negative than the measured ones.", "threshold_shift_of_all_cells_V": {"mean": -0.499, "standard_error": 0.071, "cells": 128, "mean_from_the_stack_with_no_layer": -0.234}, "r2SCAN": {"vacuum_step_hafnia_less_silica_eV": -1.079, "slab_gap_eV": 4.019, "highest_filled_state_shares": {"O": 0.83, "Si": 0.0, "Hf": 0.02, "Lu": 0.1, "Ac": 0.05}, "lowest_empty_state_shares": {"O": 0.39, "Si": 0.0, "Hf": 0.6, "Lu": 0.0, "Ac": 0.0}, "threshold_shift_V": -0.092, "largest_force_left_eV_per_angstrom": 0.106, "dopants": {"Ac": {"effective_coordination_number": 5.97, "oxygen_bond_angstrom": 2.552, "share_of_its_oxygens_on_Si": 0.44, "share_of_its_oxygens_on_Hf": 0.52}, "Lu": {"effective_coordination_number": 5.54, "oxygen_bond_angstrom": 2.197, "share_of_its_oxygens_on_Si": 0.2, "share_of_its_oxygens_on_Hf": 0.8}}, "Si_O_Si_bridges": 42, "oxygens_on_one_Si": 13, "O_O_bonds": 0}, "structure_from_the_learned_potentials": {"cell_angstrom": [10.5, 10.5, 29.0], "elements": "O O O O O Si Si O O O O O O O Si O O Si O O O Si Si Si Si O O Si O O O Si O Si O O O O O O O Si O O O Si O Si O O Si Si O O Si O Si O O Si Si O O O Si O Si O O Si O Si Hf Hf Hf Hf Hf O O O O Hf O O Hf O Hf Hf Hf O O O O Hf O Hf O O O O O O O O O O O O O O O Hf Hf O Hf O Hf O O O Hf O Hf O O O O Hf O Hf O Hf Hf Hf O O O O O O O O O Hf O Lu O O Lu Ac O O O O O Ac O Ac Ac Ac O O O Ac", "tags": "11101111001111100001111010001011000001101101100001000001001011000110000121212121212221212211122211122221221121121221221211112211111121221221221111111111111111111111", "positions_angstrom": [[3.87, 0.706, 12.163], [4.413, 5.648, 10.6], [2.116, 4.721, 9.871], [6.349, 4.383, 5.553], [6.845, 8.988, 9.07], [2.978, 9.884, 11.873], [2.799, 5.906, 10.776], [2.367, 5.75, 12.327], [3.03, 7.819, 5.905], [0.044, 4.913, 8.283], [0.23, 0.324, 9.676], [7.783, 2.742, 12.121], [7.936, 0.661, 10.337], [3.661, 6.781, 15.559], [3.517, 2.096, 11.372], [4.617, 9.996, 6.074], [5.6, 1.878, 5.559], [1.66, 4.864, 8.34], [2.139, 3.711, 7.308], [2.338, 7.336, 10.136], [7.506, 8.871, 11.71], [7.792, 3.172, 13.722], [2.474, 8.662, 9.198], [7.954, 4.515, 5.817], [5.992, 5.249, 10.152], [3.749, 8.804, 8.254], [10.024, 2.492, 7.239], [2.183, 3.877, 5.687], [6.171, 3.639, 9.722], [4.959, 3.397, 7.633], [1.356, 10.272, 12.224], [8.626, 2.043, 10.91], [3.728, 3.622, 5.257], [8.817, 10.15, 5.953], [9.662, 0.844, 5.222], [1.021, 2.878, 5.091], [1.15, 9.013, 8.252], [6.714, 5.496, 11.573], [6.443, 6.334, 9.015], [2.187, 6.271, 7.745], [1.878, 2.034, 11.089], [7.768, 3.628, 18.95], [5.723, 0.973, 8.032], [9.268, 8.777, 9.805], [2.81, 9.825, 10.266], [6.803, 7.678, 8.104], [1.872, 5.429, 5.278], [10.202, 9.527, 8.736], [5.679, 7.827, 6.935], [3.686, 3.304, 12.392], [5.149, 3.364, 6.005], [10.038, 2.383, 5.611], [9.385, 9.998, 7.455], [8.171, 4.303, 7.433], [5.798, 0.552, 6.45], [4.223, 2.044, 9.921], [9.48, 3.697, 8.181], [8.848, 3.365, 5.071], [9.996, 1.654, 11.762], [4.233, 8.568, 6.74], [7.821, 9.49, 10.297], [9.057, 3.043, 9.657], [7.244, 10.468, 6.07], [8.555, 5.945, 5.301], [9.135, 7.288, 6.02], [1.37, 1.286, 18.026], [5.358, 2.441, 8.85], [8.223, 7.359, 7.379], [0.26, 7.228, 6.198], [1.817, 6.752, 6.233], [8.934, 8.699, 5.219], [0.751, 0.847, 11.103], [0.991, 1.293, 23.493], [4.998, 4.672, 19.773], [3.586, 3.044, 22.408], [0.131, 8.199, 19.893], [8.834, 6.543, 22.385], [4.114, 4.319, 17.921], [2.469, 4.792, 22.112], [6.396, 9.988, 20.071], [7.714, 4.794, 22.1], [2.495, 2.849, 18.623], [4.956, 3.048, 23.881], [7.398, 10.038, 23.918], [6.25, 1.292, 23.504], [9.122, 10.086, 20.268], [3.586, 6.545, 22.405], [9.404, 1.208, 16.038], [8.832, 10.043, 22.384], [2.143, 3.041, 23.929], [9.108, 6.549, 20.263], [1.174, 6.539, 19.802], [3.949, 8.673, 18.119], [6.251, 4.793, 23.501], [10.201, 3.043, 23.86], [0.995, 4.791, 23.495], [3.337, 9.909, 15.827], [7.701, 3.234, 17.346], [0.032, 10.324, 15.373], [4.996, 1.3, 21.922], [4.996, 8.294, 21.921], [7.4, 6.543, 23.916], [2.141, 6.544, 23.921], [3.861, 10.108, 20.293], [7.715, 8.293, 22.097], [10.243, 1.297, 21.903], [3.791, 3.04, 20.255], [8.872, 3.153, 20.109], [10.244, 8.297, 21.905], [6.886, 5.125, 19.113], [0.05, 2.766, 15.618], [6.252, 8.291, 23.5], [8.115, 6.641, 18.434], [7.399, 3.044, 23.918], [0.995, 8.294, 23.492], [4.302, 6.517, 20.158], [3.584, 10.046, 22.404], [4.955, 10.046, 23.876], [7.948, 9.772, 16.447], [2.14, 10.044, 23.925], [2.441, 9.928, 17.618], [9.264, 8.354, 18.379], [5.198, 1.126, 19.699], [6.568, 7.992, 18.419], [10.202, 6.544, 23.859], [4.955, 6.545, 23.881], [1.026, 2.933, 20.032], [4.994, 8.451, 19.797], [1.456, 4.481, 17.961], [2.713, 5.273, 16.448], [6.333, 2.897, 19.581], [0.158, 4.828, 19.798], [8.832, 3.044, 22.385], [0.033, 1.067, 19.693], [2.468, 1.296, 22.11], [10.243, 4.792, 21.907], [9.273, 4.834, 18.329], [2.47, 8.297, 22.111], [4.994, 4.798, 21.922], [1.181, 9.865, 19.608], [10.199, 10.049, 23.858], [7.714, 1.293, 22.106], [9.233, 0.975, 18.117], [7.803, 10.003, 18.547], [1.045, 5.427, 15.333], [9.623, 8.485, 16.164], [8.936, 4.334, 13.985], [3.333, 3.89, 15.222], [9.652, 4.667, 16.125], [8.179, 6.99, 12.924], [8.507, 6.55, 16.496], [7.963, 1.878, 14.743], [6.342, 3.736, 14.234], [3.414, 8.636, 12.732], [3.919, 1.452, 18.09], [5.409, 8.519, 16.012], [1.209, 8.498, 17.018], [1.367, 3.639, 13.573], [5.622, 2.514, 16.362], [4.818, 5.415, 13.374], [6.307, 0.726, 17.912], [9.991, 7.727, 14.226], [6.274, 7.167, 14.258], [1.784, 8.37, 14.455]]}, "structure_after_r2SCAN": {"cell_angstrom": [10.5, 10.5, 29.0], "elements": "O O O O O Si Si O O O O O O O Si O O Si O O O Si Si Si Si O O Si O O O Si O Si O O O O O O O Si O O O Si O Si O O Si Si O O Si O Si O O Si Si O O O Si O Si O O Si O Si Hf Hf Hf Hf Hf O O O O Hf O O Hf O Hf Hf Hf O O O O Hf O Hf O O O O O O O O O O O O O O O Hf Hf O Hf O Hf O O O Hf O Hf O O O O Hf O Hf O Hf Hf Hf O O O O O O O O O Hf O Lu O O Lu Ac O O O O O Ac O Ac Ac Ac O O O Ac", "tags": "11101111001111100001111010001011000001101101100001000001001011000110000121212121212221212211122211122221221121121221221211112211111121221221221111111111111111111111", "positions_angstrom": [[3.904, 0.784, 12.11], [4.416, 5.675, 10.475], [2.103, 4.744, 9.871], [6.349, 4.383, 5.553], [6.828, 8.995, 9.028], [3.07, 9.928, 11.808], [2.82, 5.95, 10.724], [2.389, 5.858, 12.274], [3.03, 7.819, 5.905], [0.044, 4.913, 8.283], [0.233, 0.309, 9.662], [7.683, 2.662, 11.911], [7.964, 0.666, 10.132], [3.757, 6.662, 15.314], [3.496, 2.123, 11.266], [4.617, 9.996, 6.074], [5.6, 1.878, 5.559], [1.66, 4.864, 8.34], [2.139, 3.711, 7.308], [2.328, 7.376, 10.107], [7.441, 9.004, 11.666], [7.77, 3.098, 13.49], [2.475, 8.706, 9.192], [7.954, 4.515, 5.817], [5.982, 5.215, 10.068], [3.749, 8.804, 8.254], [10.024, 2.492, 7.239], [2.183, 3.877, 5.687], [6.169, 3.602, 9.677], [4.959, 3.397, 7.633], [1.425, 10.237, 12.176], [8.64, 1.991, 10.809], [3.728, 3.622, 5.257], [8.817, 10.15, 5.953], [9.662, 0.844, 5.222], [1.021, 2.878, 5.091], [1.15, 9.013, 8.252], [6.73, 5.426, 11.461], [6.459, 6.308, 8.954], [2.187, 6.271, 7.745], [1.848, 2.021, 11.044], [7.825, 3.464, 18.542], [5.723, 0.973, 8.032], [9.25, 8.759, 9.786], [2.838, 9.902, 10.204], [6.803, 7.678, 8.104], [1.872, 5.429, 5.278], [10.202, 9.527, 8.736], [5.679, 7.827, 6.935], [3.677, 3.392, 12.181], [5.149, 3.364, 6.005], [10.038, 2.383, 5.611], [9.385, 9.998, 7.455], [8.171, 4.303, 7.433], [5.798, 0.552, 6.45], [4.152, 2.028, 9.806], [9.48, 3.697, 8.181], [8.848, 3.365, 5.071], [9.963, 1.58, 11.724], [4.233, 8.568, 6.74], [7.804, 9.523, 10.238], [9.112, 3.056, 9.641], [7.244, 10.468, 6.07], [8.555, 5.945, 5.301], [9.135, 7.288, 6.02], [1.356, 1.177, 17.639], [5.352, 2.422, 8.828], [8.223, 7.359, 7.379], [0.26, 7.228, 6.198], [1.817, 6.752, 6.233], [8.934, 8.699, 5.219], [0.757, 0.805, 11.098], [1.077, 1.122, 23.087], [5.076, 4.497, 19.379], [3.672, 2.872, 22.002], [0.202, 8.078, 19.471], [8.92, 6.372, 21.979], [4.159, 4.173, 17.587], [2.555, 4.62, 21.706], [6.441, 9.827, 19.709], [7.8, 4.623, 21.694], [2.514, 2.699, 18.274], [5.042, 2.876, 23.475], [7.485, 9.866, 23.512], [6.337, 1.12, 23.098], [9.182, 9.918, 19.889], [3.673, 6.374, 21.999], [9.41, 1.119, 15.712], [8.918, 9.872, 21.978], [2.229, 2.869, 23.523], [9.189, 6.398, 19.872], [1.245, 6.418, 19.432], [3.996, 8.581, 17.723], [6.337, 4.622, 23.095], [10.287, 2.871, 23.454], [1.081, 4.619, 23.089], [3.34, 9.878, 15.468], [7.79, 3.08, 16.944], [0.023, 10.232, 15.067], [5.082, 1.128, 21.516], [5.082, 8.122, 21.515], [7.486, 6.372, 23.51], [2.228, 6.372, 23.516], [3.908, 9.94, 19.913], [7.801, 8.121, 21.691], [10.329, 1.125, 21.497], [3.866, 2.863, 19.874], [8.923, 2.983, 19.706], [10.33, 8.126, 21.499], [6.957, 4.96, 18.74], [0.062, 2.671, 15.308], [6.338, 8.119, 23.094], [8.153, 6.502, 18.056], [7.485, 2.873, 23.512], [1.081, 8.123, 23.086], [4.364, 6.346, 19.761], [3.67, 9.875, 21.998], [5.041, 9.875, 23.47], [7.952, 9.641, 16.095], [2.226, 9.872, 23.519], [2.479, 9.842, 17.232], [9.293, 8.212, 18.009], [5.227, 0.95, 19.304], [6.609, 7.838, 18.058], [10.288, 6.373, 23.453], [5.041, 6.373, 23.475], [1.081, 2.783, 19.69], [5.029, 8.281, 19.372], [1.515, 4.373, 17.688], [2.772, 5.192, 16.209], [6.38, 2.722, 19.141], [0.229, 4.704, 19.399], [8.918, 2.872, 21.979], [0.063, 0.939, 19.303], [2.554, 1.124, 21.704], [10.329, 4.62, 21.501], [9.327, 4.698, 17.958], [2.556, 8.125, 21.705], [5.08, 4.626, 21.516], [1.233, 9.758, 19.256], [10.285, 9.878, 23.452], [7.801, 1.121, 21.7], [9.23, 0.831, 17.773], [7.832, 9.847, 18.182], [1.093, 5.375, 15.118], [9.67, 8.391, 15.814], [8.932, 4.244, 13.692], [3.346, 3.795, 14.995], [9.656, 4.585, 15.78], [8.27, 6.967, 12.601], [8.535, 6.435, 16.138], [7.96, 1.757, 14.423], [6.343, 3.659, 14.034], [3.616, 8.663, 12.557], [3.903, 1.277, 17.741], [5.52, 8.568, 15.627], [1.236, 8.375, 16.717], [1.4, 3.594, 13.372], [5.594, 2.355, 16.018], [4.871, 5.422, 13.245], [6.294, 0.528, 17.536], [10.084, 7.584, 13.922], [6.406, 7.109, 14.011], [1.891, 8.096, 14.162]]}, "run_times": ["melt and quench of 2 cells with the learned potential PET-MAD, 64 runs (164 atoms): 3,224 to 7,169 s each on 4 vCPUs (AMD EPYC, Intel Xeon).", "r²SCAN relaxation, 128 runs (164 atoms): 343 to 2,541 s each on 16 vCPUs (AMD EPYC, Intel Xeon).", "HSE06 single point, 4 runs (164 atoms): 760 to 2,092 s each on 16 vCPUs (AMD EPYC, Intel Xeon)."]}